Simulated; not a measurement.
{"formula": "(NH4)3Zr2(SO4)F9·2H2O", "space_group": "C2/m", "property": "relaxed structure and formation energy", "method": {"name": "r²SCAN+rVV10", "program": "dft", "known_error": "On layered crystals in our tests, it missed measured formation enthalpies by 0.08 eV per atom and volumes by 1.9% on average. Its competing phases and elements may have used any of our builds. Put on one zero, their energies agreed within 0.13 meV per atom in nine of ten, but about one magnetic run in fifty ended in another state."}, "notes": ["The hull is built from a list of measured and predicted phases of these elements, in the same method. Most of those were relaxed by a learned potential and then loosely by DFT, which in a few left the potential's cell as it was.", "In our tests the cohesive energies of 22 transition metals missed by 0.4 eV per atom on average, and a compound carries its elements' errors in proportion.", "The formation energy leaves out zero-point energy, which matters with so much hydrogen, and in our tests those of compounds rich in N–H bonds lay 0.06 to 0.19 eV per atom below their measured enthalpies.", "A label such as N1 counts that element's sites, in the structure's order.", "Our list of phases has no other structure of this formula, so none was compared.", "The gap in r²SCAN+rVV10 is typically 20 to 30% too narrow, by our tests."], "values": {"formation_energy_eV_per_atom": -1.825, "energy_above_hull_meV_per_atom": 0, "cohesive_energy_eV_per_atom": 4.31, "band_gap_eV": 5.01, "gap_is_direct": false, "least_direct_gap_eV": 5.03, "density_g_per_cm3": 2.79, "volume_Å3_per_atom": 8.7, "magnetic_order": "none", "dimensions_of_bonding": 2, "is_polar": false, "nearest_neighbours_Å": {"H–O": 0.98, "N–H": 1.02, "S–O": 1.48, "H–F": 1.79, "Zr–F": 1.97}, "neighbours": {"N1, N2 and N3": "4 H at 1.02 to 1.03 Å", "H1, H2 and H4": "1 N at 1.02 Å, facing 2 F at 2.02 to 2.10 Å (N–H···F 119 to 142°)", "H3": "1 N at 1.02 Å, facing 2 O at 2.28 Å (N–H···O 121°)", "H5": "1 N at 1.02 Å, facing 1 F at 2.06 Å (N–H···F 131°)", "H6": "1 N at 1.03 Å, facing 1 O at 1.79 Å (N–H···O 167°)", "H7": "1 O at 0.98 Å, facing 1 O at 1.76 Å (O–H···O 176°)", "H8": "1 O at 1.00 Å, facing 1 O at 1.63 Å (O–H···O 179°)", "H9 and H10": "1 N at 1.02 to 1.03 Å, facing 1 F at 1.79 to 1.92 Å (N–H···F 152 to 159°)", "Zr": "7 F at 1.97 to 2.19 Å and 1 O at 2.23 Å", "S": "4 O (3 at 1.48 and 1 at 1.50 Å)", "O1, O2 and O4": "1 S at 1.48 to 1.50 Å", "O3": "2 H at 0.98 and 1.00 Å (111° apart) and 1 Zr at 2.23 Å", "F1": "2 Zr at 2.15 Å (180° apart)", "F2 and F3": "2 Zr at 2.16 to 2.17 Å (113° apart)", "F4": "1 Zr at 1.97 Å", "F5": "1 H at 1.92 Å (bonded to another atom) and 2 Zr at 2.16 and 2.19 Å (Zr–F–Zr 114°)", "F6": "1 H at 1.79 Å (bonded to another atom) and 1 Zr at 2.01 Å"}, "shortest_distances_of_other_pairs_Å": {"Zr–Zr": 3.61}, "lowest_mixture_of_other_formulas": [{"formula": "NH4ZrF5·H2O", "space_group": "P2_1/c", "share_of_atoms": 0.568, "formation_energy_eV_per_atom": -2.134, "structure_is_from": "the Materials Project"}, {"formula": "(NH4)2SO4", "space_group": "Pna2_1", "share_of_atoms": 0.304, "formation_energy_eV_per_atom": -0.92, "structure_is_from": "the Materials Project"}, {"formula": "Zr(SO4)2·4H2O", "space_group": "Fddd", "share_of_atoms": 0.078, "formation_energy_eV_per_atom": -1.593, "structure_is_by_analogy": true}, {"formula": "ZrF4", "space_group": "P2_1/c", "share_of_atoms": 0.051, "formation_energy_eV_per_atom": -4.088, "structure_is_from": "the Materials Project"}], "energy_above_that_mixture_meV_per_atom": -3}, "measured": ["Measured: volume 9.04 Å³/atom (diffraction)."], "structure": {"cell": {"a": 12.12, "b": 10.048, "c": 11.831, "beta": 116.72}, "sites": [["N", "4g", 0, 0.1821, 0], ["N", "4i", 0.3122, 0, 0.7107], ["N", "4i", 0.3287, 0, 0.3455], ["H", "4i", 0.3679, 0, 0.6663], ["H", "4i", 0.3717, 0, 0.4423], ["H", "4i", 0.363, 0, 0.8065], ["H", "4i", 0.3952, 0, 0.3152], ["H", "8j", 0.0392, 0.2394, 0.0793], ["H", "8j", 0.0688, 0.1239, 0.9967], ["H", "8j", 0.0964, 0.3347, 0.8235], ["H", "8j", 0.1712, 0.1949, 0.8474], ["H", "8j", 0.2265, 0.4171, 0.6862], ["H", "8j", 0.2437, 0.4178, 0.3165], ["Zr", "8j", 0.0648, 0.1796, 0.387], ["S", "4i", 0.2964, 0, 1.0005], ["O", "4i", 0.1826, 0, 0.0173], ["O", "4i", 0.4061, 0, 0.1286], ["O", "8j", 0.0919, 0.2418, 0.7958], ["O", "8j", 0.1978, 0.3791, 0.0682], ["F", "4f", 0.25, 0.25, 0.5], ["F", "4i", 0.0305, 0, 0.706], ["F", "4i", 0.1734, 0, 0.4578], ["F", "8j", 0.048, 0.3732, 0.4023], ["F", "8j", 0.1004, 0.1666, 0.5829], ["F", "8j", 0.1398, 0.1868, 0.2667]], "relaxed_in": "r²SCAN+rVV10", "before_relaxation": {"source": "a calculated one from the Materials Project", "space_group": "C2/m", "cell": {"a": 12.368, "b": 10.276, "c": 12.303, "beta": 117.52}, "sites": [["N", "4g", 0, 0.1771, 0], ["N", "4i", 0.309, 0, 0.7158], ["N", "4i", 0.3292, 0, 0.3562], ["H", "4i", 0.3582, 0, 0.6672], ["H", "4i", 0.3608, 0, 0.4499], ["H", "4i", 0.3655, 0, 0.8084], ["H", "4i", 0.404, 0, 0.3404], ["H", "8j", 0.0422, 0.234, 0.0768], ["H", "8j", 0.0667, 0.119, 0.994], ["H", "8j", 0.0954, 0.3409, 0.8167], ["H", "8j", 0.1688, 0.2017, 0.8486], ["H", "8j", 0.2246, 0.4185, 0.6803], ["H", "8j", 0.2466, 0.4189, 0.3079], ["Zr", "8j", 0.0637, 0.1798, 0.3886], ["S", "4i", 0.2883, 0, 0.9985], ["O", "4i", 0.1724, 0, 0.0084], ["O", "4i", 0.3941, 0, 0.1269], ["O", "8j", 0.0932, 0.2492, 0.7895], ["O", "8j", 0.2039, 0.3812, 0.0666], ["F", "4f", 0.25, 0.25, 0.5], ["F", "4i", 0.0315, 0, 0.702], ["F", "4i", 0.1692, 0, 0.4637], ["F", "8j", 0.0512, 0.3734, 0.4014], ["F", "8j", 0.1001, 0.1694, 0.5824], ["F", "8j", 0.1369, 0.1796, 0.2707]]}}, "notes_on_the_results": {"notes": ["DFT reaches this structure both by itself and after a learned potential has taken the relaxation's first steps. No distortion of lower symmetry was looked for, except any that an order of spins or orbitals brings, so the crystal may be unstable against one.", "Through its 1 O and 7 F, Zr shares edges with 2 Zr, and a corner with 1 Zr. Through its 4 O, S shares no corner. That count leaves out N.", "The strongest bonds, judged by their lengths, form layers and separate NH₄ and SO₄ groups, and the shortest contact between those is H–O at 1.63 Å. Between atoms other than H it is O–O at 2.62 Å.", "The formation energy is relative to N₂ molecules, H₂ molecules, ω-Zr (lower in r²SCAN+rVV10 than its usual form), orthorhombic S₈, O₂ molecules and F₂ molecules.", "The relaxed crystal is itself among the listed phases, one from the Materials Project, and the Materials Project or the COD lists a sample in its space group.", "No moments survive from a start with parallel spins.", "The band gap is indirect, from the zone-boundary point k = (1, 0, −0.5) to a point near k = (0, 0.48, 0.5). The least direct gap lies at the zone-boundary point k = (1, 0, −0.5). Here k is in the reciprocal axes of the conventional cell."]}, "run_times": {"relaxation_and_ground_state": ["The learned potential PET-MAD, first guess at the structure, which DFT may not use (74 atoms): 42 s on 4 vCPUs (AMD EPYC).", "r²SCAN+rVV10 single point, 2 runs (74 atoms, 18 k-points, spin-polarised): 20 s each on 16 vCPUs (AMD EPYC).", "r²SCAN+rVV10 relaxation, 3 runs (74 atoms): from 23 s (60 k-points, 2 steps) to 35 s (18 k-points, 10 steps) on 16 vCPUs (AMD EPYC), summing to 84 s.", "r²SCAN+rVV10 single point with band energies, 2 runs (74 atoms, 18 k-points): 22 s (bands at 58 k-points) and 27 s (bands at 41 k-points) on 16 vCPUs (AMD EPYC).", "Together these used 49 vCPU-minutes."]}}